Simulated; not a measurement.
{"formula": "V3B3C", "space_group": "Cmcm", "property": "orbital make-up of the electronic states", "method": {"name": "r²SCAN, with Löwdin's projections of the states", "program": "our DFT code", "known_error": "In our tests on 61 crystals, our DFT code and VASP agreed within 0.05 eV on a centre and 1 point on a share nine times in ten, but another choice of orbitals often changes a share by 10 to 60% of itself, and typically moves a centre by 0.1 eV, or by 0.3 for an early metal's d and 0.7 for a metal's p."}, "notes": ["Our DFT code projects the states on free atoms' orbitals, made orthogonal by Löwdin's method, and our own script averages over energy, so counts and shares are approximate.", "A shell's centre is the mean energy of the middle 80% of its filled states, over all its element's atoms, and its marks are the means around their 10% and 90% points. Its count includes its share of the bonds, so a formally empty shell has one too.", "Energies are from the Fermi level, and states are counted down to −17 eV. A shell may have gaps between its marks, so its centre is a mean and needn't be a level. Weight in a distant band can pull a mark far out, and the centre too.", "Densities of states are of both spins, and are converged to about 5%, except beside narrow peaks and in dips. Those at the Fermi level are averaged over about 0.1 eV, so beside a steep edge they take in its tail.", "The rest of the states lies in shells that aren't named, such as most elements' outer s, or in no orbital, as between the atoms. Most metals' empty p shells aren't projected on, so their neighbours' counts and shares take in part of that weight."], "structure": {"cell": {"a": 3.006, "b": 26.727, "c": 2.957}, "sites": [["V", "4c", 0, 0.0482, 0.25], ["V", "4c", 0, 0.713, 0.25], ["V", "4c", 0, 0.86, 0.25], ["B", "4c", 0, 0.4191, 0.25], ["B", "4c", 0, 0.4838, 0.25], ["B", "4c", 0, 0.6166, 0.25], ["C", "4c", 0, 0.7875, 0.25]], "relaxed_in": "r²SCAN", "starting_structure": "a calculated one from the Open Quantum Materials Database"}, "values": {"filled_shells": {"V 3d": {"electrons_per_atom": 3.9, "centre_eV": -3.17, "lower_mark_eV": -7.5, "upper_mark_eV": -0.5}, "B 2p": {"electrons_per_atom": 2.6, "centre_eV": null, "lower_mark_eV": null, "upper_mark_eV": -2.8}, "C 2p": {"electrons_per_atom": 3.3, "centre_eV": -4.54, "lower_mark_eV": -6.4, "upper_mark_eV": -2.7}}, "states_at_the_fermi_level_per_eV_per_atom": 0.37, "mean_states_per_eV_per_atom_in_ranges_from_the_fermi_level": {"−1.5 to 0 eV": 0.33, "−0.3 to 0 eV": 0.36, "0 to 0.3 eV": 0.38, "0 to 1.5 eV": 0.65}, "shares_at_the_fermi_level_percent": {"V 3d": 90, "B 2p": 5, "C 2p": 3, "the rest": 2}, "states_at_the_fermi_level_per_eV_per_atom_of_its_element": {"V 3d": 0.77, "B 2p": 0.041, "C 2p": 0.086}}, "ground_state": {"method": "r²SCAN", "program": "our DFT code", "energy_above_hull_meV_per_atom": 21, "magnetic_order": "none"}, "notes_on_the_results": {"notes": ["Part of B 2p lies far down, among the s bands, which pull its lower mark down to −10.5 eV, and can pull its centre too, which comes out at −5.63 eV, so neither is given as a value.", "Within 1.5 eV of the Fermi level the density of states, per eV and atom and averaged over about 0.1 eV, is highest (1.10) at +1.45 eV. Within 1.5 eV of the Fermi level it is lowest (0.18) at −0.85 eV."]}, "run_times": {"this_property": ["Our DFT code, r²SCAN single point with density of states (14 atoms, 12×12×12 k-mesh, 22×22×22 k-mesh for the density of states): 74 s on 16 vCPUs (AMD EPYC)."]}}